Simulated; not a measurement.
{"formula": "Ac2MnScO6", "space_group": "P4/mmm", "property": "plasma frequency and Fermi velocity", "method": {"name": "r²SCAN+U (U = 1.7 eV on Mn)", "program": "The DFT code and BoltzTraP2 26.3.1", "known_error": "In our tests on 28 metals, its plasma frequencies missed the measured ones by 13% in the median and were mostly too high, most of all in the magnets Fe and FeSn, at 1.7 and 2.6 times the measured."}, "notes": ["BoltzTraP2 interpolated the bands from 369 irreducible k-points. The sums over the Fermi surface are at 300 K, without spin–orbit coupling. The plasma frequency is Drude's, unscreened. All electrons are taken to have one mean free path λ, which isn't calculated. Correlations that make electrons heavier are left out.", "These figures depend on the U, and this method can leave a real Mott insulator metallic.", "These are the figures of the magnetic order that is given, and can change much with that order.", "The remaining notes are on the crystal's structure and ground state.", "r²SCAN+U can choose the wrong magnetic order, or give one to a crystal that really has none."], "caution": "The crystal's structure or ground state is in some doubt; see the notes after the results.", "values": {"plasma_frequency_eV": 2.05, "rms_fermi_velocity_1e5_m_per_s": 6.19, "resistivity_times_mean_free_path_1e-16_ohm_m2": 73.8, "lowest_plasma_frequency_eV": 0.9, "highest_plasma_frequency_eV": 2.43, "resistivity_times_mean_free_path_along_best_axis_1e-16_ohm_m2": 53.4, "resistivity_times_mean_free_path_along_worst_axis_1e-16_ohm_m2": 314, "spin_polarisation_of_current_percent": 100}, "structure": {"cell": {"a": 4.064, "c": 7.962}, "sites": [["Mn", "1a", 0, 0, 0], ["Sc", "1b", 0, 0, 0.5], ["Ac", "2h", 0.5, 0.5, 0.243], ["O", "2e", 0, 0.5, 0.5], ["O", "2f", 0, 0.5, 0], ["O", "2g", 0, 0, 0.241]], "relaxed_in": "r²SCAN+U (U = 1.7 eV on Mn)", "starting_structure": "a calculated one from the Alexandria database"}, "ground_state": {"method": "r²SCAN+U", "program": "dft", "energy_above_hull_meV_per_atom": 49, "magnetic_order": "ferromagnetic", "kind_of_order_is_decided_in_this_method": false}, "notes_on_the_results": {"notes": ["The plasma frequency is 2.43 eV in the ab plane and 0.90 along c, with a root mean square of 2.05.", "The resistivity times λ is 53.4 × 10⁻¹⁶ Ω m² in the ab plane and 314 along c, with a harmonic mean of 73.8.", "The mean plasma frequency is 2.05 eV for the majority spin and 0.00 eV for the minority spin, which add in squares. In these sums the two spins have 0.06 and 0.00 states per eV and atom. With one relaxation time, the current's spin polarisation is 100%, in favour of the majority spin.", "The remaining notes are on the crystal's structure and ground state.", "The Mn ions lie on a symmetry axis and, by a rough count from the net moment, may have their d level partly filled, and no run started from a Jahn–Teller distortion that alternates from ion to ion. So r²SCAN+U could have missed a gap that needs such a distortion, or an order of the orbitals or charges.", "The crystal comes out as a metal with its U, which suits insulators: a U favours moments, and an order of charges or orbitals that would open a gap can be missed."]}, "run_times": {"this_property": ["r²SCAN+U single point with band energies, 5 runs (10 atoms, 648 k-points, spin-polarised): from 30 s (bands at 320 k-points) to 83 s (bands at 369 k-points) on 16 vCPUs (Intel Xeon), summing to 4.1 min.", "BoltzTraP2, band interpolation and Boltzmann transport, 3 runs (10 atoms, 2 bands): from 3 s (160 irreducible k-points) to 4 s (369 irreducible k-points) on 4 vCPUs (Intel Xeon), summing to 11 s.", "Together these used 67 vCPU-minutes."]}}